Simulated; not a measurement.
{"formula": "Mg3Sb2", "space_group": "P-3m1", "property": "relaxed structure and ground state", "method": {"name": "r²SCANh", "program": "dft", "in_general": "The crystal is relaxed with density functional theory in a plane-wave PAW code, using r²SCANh, a hybrid of r²SCAN with a tenth of exact exchange, with spin. DFT starts from a learned potential's guess (PET-MAD or PET-OMat) where that lies near the starting structure, and from the starting structure too where the guess goes far. A few collinear magnetic orders are tried wherever a moment survives, and the relaxation keeps the starting symmetry unless such an order lowers it. All this is at 0 K, for perfectly ordered crystals, without zero-point energy, spin–orbit coupling, a Hubbard U or long-range dispersion forces. Here r²SCAN relaxes each crystal first and searches its magnetic orders. r²SCANh then relaxes it again on a coarser k-mesh, and its energy is corrected to the usual mesh by the change that r²SCAN shows between the two. That leaves an error of about 2 meV per atom in an insulator, and up to 20 in a metal. Where both functionals give a crystal no moments and a gap of over 0.15 eV, and r²SCAN shows that the coarser mesh displaces its structure, that is corrected in the same way."}, "values": {"volume_Å3_per_atom": 26.07, "density_g_per_cm3": 4.03, "formation_energy_eV_per_atom": -0.528, "band_gap_eV": 0.95, "least_direct_gap_eV": 2.16, "magnetic_order": "none"}, "structure": {"cell": {"a": 4.565, "c": 7.224}, "sites": [["Mg", "1a", 0, 0, 0], ["Mg", "2d", "1/3", "2/3", 0.3657], ["Sb", "2d", "1/3", "2/3", 0.7709]], "relaxed_in": "r²SCANh", "starting_structure": "a measured one from the Crystallography Open Database", "before_relaxation": {"space_group": "P-3m1", "cell": {"a": 4.573, "c": 7.229}, "sites": [["Mg", "1a", 0, 0, 0], ["Mg", "2d", "1/3", "2/3", 0.37], ["Sb", "2d", "1/3", "2/3", 0.765]]}}, "measured": ["Measured at an unlisted temperature: a = 4.573 Å and c = 7.229 Å (Zeitschrift für Physikalische Chemie, Abteilung B: Chemie der Elementarprozesse, Aufbau der Materie 21, 138, 1933; COD 1539534). Cells that old were often given in kX units, and so may be 0.2% too short. The relaxed volume is 0.4% smaller. In the measured cell, the relaxed fractional coordinates put every atom within 0.05 Å of its measured place."], "notes_on_the_results": {"notes": ["Relaxed Mg₃Sb₂: space group P-3m1, 5 atoms in the primitive cell, 26.07 Å³ per atom, 4.03 g/cm³", "Neighbours: Mg1 has 6 Sb at 3.11 Å [octahedron, angles 86 to 94°]. Mg2 has 4 Sb (3 at 2.81 and 1 at 2.93 Å) and 3 Mg at 3.27 Å. Sb has 7 Mg (3 at 2.81, 1 at 2.93 and 3 at 3.11 Å).", "Formation energy: −0.528 eV per atom, from hcp Mg (space group P6_3/mmc) and rhombohedral Sb (space group R-3m).", "Magnetism: no moments.", "r²SCAN had relaxed the crystal to 26.18 Å³ per atom.", "Band gap (r²SCANh): 0.95 eV, indirect, from Γ to K. The least direct gap is 2.16 eV, at Γ. On this structure r²SCAN's gap is 0.60 eV, and its least direct gap is 1.78 eV."]}, "run_times": {"this_calculation": ["r²SCAN single point, 4 runs (5 atoms): from 3 s (320 k-points) to 8 s (100 k-points, spin-polarised) on 4 vCPUs, summing to 18 s.", "r²SCAN relaxation (5 atoms, 196 k-points, 5 steps): 11 s on 4 vCPUs (AMD EPYC).", "r²SCANh relaxation (5 atoms, 75 k-points, 4 steps): 72 s on 16 vCPUs (AMD EPYC).", "r²SCAN single point with band energies, 3 runs (5 atoms, 240 k-points): from 3 s (bands at 12 k-points) to 10 s (bands at 118 k-points) on 4 vCPUs, summing to 17 s.", "r²SCANh single point (5 atoms, 144 k-points): 9 s on 16 vCPUs (AMD EPYC).", "r²SCANh single point with band energies (5 atoms, 144 k-points, bands at 2 k-points): 22 s on 16 vCPUs (AMD EPYC).", "Together these used 31 vCPU-minutes."]}}